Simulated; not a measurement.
{"material": "amorphous La₀.₈Dy₀.₂O₁.₅ on GaN", "family": "amorphous insulators on GaN and silicon carbide", "design": {"channel": "GaN", "host": "La", "guest": "Dy", "share": 0.2, "nitrogen": 0}, "what": "one cell of amorphous La₀.₈Dy₀.₂O₁.₅", "formula": "Dy7La29O54", "method": "Quenched from the melt with the learned potential PET-MAD, which also gave the vibrations, and relaxed with its cell in r²SCAN (our DFT code). The gap with vibrations is from one snapshot, so its difference from the gap at rest is noisy. A gap is at Γ. It passes over one filled level for every 20 anions, and up to as many empty ones that are spread over fewer than ten atoms. The optical permittivity is from r²SCAN in VASP.", "check_against_measurements": {"summary": "Barriers for holes were compared with 18 photoemission values from three groups, mostly of simple oxides on GaN. A change of insulator within one group's values was 0.63 eV off, against 1.03 eV for predicting no change, but among the metal oxides alone it was hardly better than predicting no change. Barriers for electrons failed the same check (1.6 eV off, no better than no change), and oxynitrides, the interface's own dipole and the other properties are unchecked.", "properties": {"barrier for holes": {"bar": "missed, with an error in a change of 0.63 eV, where 0.5 was allowed and predicting no change gives 1.03", "least_change_taken_as_resolved": "0.65 eV"}}, "failed": {"barrier for electrons": "an error in a change of 1.63 eV, against a bar of 0.50 and 1.60 for predicting no change"}}, "known_limit": "Against 12 measured cases on GaN and SiC, ten of this method's conduction edges were within about 0.8 eV, as often high as low. MgO's was about 3 eV too low, and that of an oxide of Al and Ti 1.5 eV too high. So a change in the barrier for electrons between insulators was no better than predicting none. Where our DFT code holds a lanthanide's 4f shell in the core, it uses pslibrary's PAW files with an added f projector. That projector was set by agreement with VASP, so a repeat in VASP isn't wholly independent.", "caveats": ["The learned potential treated Dy as Y. DFT has Dy with its 4f shell in the core, so the edges leave out any 4f levels.", "By our own rule, a cell is partly crystallised if its cations' strongest Bragg peak is over half a perfect crystal's. Glassy ones have 0.15 to 0.4 of it, and some lie between.", "The hybrid's gaps of these glasses can miss those of real films by about 2 eV either way. Silica's is 9.9 eV against a measured 8.9 (Afanas'ev and Stesmans, 2000), and MgO's barriers on GaN are 2.3 eV for holes and 0.1 for electrons, against a measured 1.2 and 2.8 (Supardan and colleagues, 2019)."], "quench_ps": 13.8, "partly_crystallised": false, "density_g_cm3": 6.448, "optical_permittivity_zz": 4.308, "gap_ev": {"r2scan": 3.688, "hse06": 4.612, "dielectric_dependent_pbe0": 5.2, "dielectric_dependent_pbe0_with_vibrations": 4.943}, "cations": {"Dy": {"anions_around": 5.571, "median_bond_angstrom": 2.25}, "La": {"anions_around": 6.345, "median_bond_angstrom": 2.467}}, "largest_force_left_ev_angstrom": 0.045, "structure_from_learned_potential": {"lattice_angstrom": [[11.561, 0.0, 0.0], [0.0, 11.561, 0.0], [0.0, 0.0, 11.561]], "sites_fractional": [["O", 0.5842, 0.3319, 0.3084], ["O", 0.5056, 0.0007, 0.8969], ["La", 0.089, 0.1184, 0.9017], ["La", 0.2758, 0.5744, 0.0359], ["O", 0.7305, 0.8186, 0.8322], ["La", 0.2241, 0.2431, 0.4936], ["La", 0.537, 0.178, 0.4504], ["La", 0.3874, 0.0799, 0.7218], ["O", 0.0682, 0.5091, 0.1631], ["O", 0.3369, 0.6416, 0.2124], ["O", 0.7033, 0.0307, 0.1011], ["La", 0.0719, 0.9073, 0.6754], ["O", 0.6039, 0.7689, 0.0584], ["Dy", 0.832, 0.3681, 0.8122], ["La", 0.8415, 0.2375, 0.5052], ["La", 0.3141, 0.6747, 0.7298], ["O", 0.5029, 0.7436, 0.7159], ["O", 0.8747, 0.7186, 0.0359], ["O", 0.9385, 0.9786, 0.8067], ["La", 0.5338, 0.7676, 0.5169], ["La", 0.0171, 0.7049, 0.1907], ["O", 0.2201, 0.2061, 0.6927], ["O", 0.8362, 0.5885, 0.5014], ["O", 0.9748, 0.738, 0.6305], ["O", 0.1222, 0.5004, 0.9203], ["O", 0.6156, 0.5406, 0.1832], ["O", 0.917, 0.9772, 0.5393], ["O", 0.1316, 0.7153, 0.0381], ["O", 0.4973, 0.8949, 0.2818], ["Dy", 0.0344, 0.424, 0.328], ["O", 0.3632, 0.7452, 0.9312], ["O", 0.0605, 0.1868, 0.109], ["O", 0.4624, 0.6159, 0.396], ["O", 0.2741, 0.999, 0.11], ["La", 0.5319, 0.4148, 0.6636], ["La", 0.05, 0.0067, 0.2179], ["O", 0.1499, 0.7643, 0.8004], ["O", 0.5803, 0.0483, 0.622], ["O", 0.7866, 0.2051, 0.7169], ["La", 0.6922, 0.5091, 0.3927], ["La", 0.3133, 0.9648, 0.362], ["O", 0.1495, 0.8346, 0.3098], ["O", 0.319, 0.7974, 0.5296], ["La", 0.7073, 0.9377, 0.2808], ["La", 0.0004, 0.6484, 0.8785], ["La", 0.8402, 0.9034, 0.9862], ["O", 0.1716, 0.1111, 0.3397], ["O", 0.2172, 0.363, 0.3237], ["La", 0.4758, 0.0262, 0.1063], ["Dy", 0.5395, 0.8175, 0.8845], ["La", 0.7065, 0.589, 0.0151], ["O", 0.3578, 0.3984, 0.1107], ["La", 0.2488, 0.6665, 0.4007], ["La", 0.4182, 0.4354, 0.3008], ["Dy", 0.2168, 0.8678, 0.9665], ["O", 0.7858, 0.2743, 0.9861], ["O", 0.9206, 0.516, 0.7316], ["La", 0.7105, 0.2496, 0.1836], ["O", 0.6703, 0.4878, 0.8118], ["Dy", 0.5224, 0.7066, 0.2239], ["La", 0.1792, 0.3847, 0.768], ["O", 0.5036, 0.2462, 0.7904], ["La", 0.2534, 0.221, 0.1685], ["Dy", 0.0124, 0.5491, 0.5744], ["La", 0.7652, 0.9817, 0.6717], ["La", 0.7492, 0.646, 0.6919], ["O", 0.2194, 0.9877, 0.8138], ["O", 0.2575, 0.2397, 0.946], ["O", 0.871, 0.4999, 0.9615], ["La", 0.6551, 0.1526, 0.8853], ["O", 0.68, 0.3395, 0.5307], ["La", 0.992, 0.3718, 0.0411], ["O", 0.7259, 0.8145, 0.5706], ["O", 0.7263, 0.1243, 0.3622], ["O", 0.018, 0.3553, 0.5117], ["O", 0.4176, 0.1356, 0.2717], ["Dy", 0.4184, 0.3269, 0.9444], ["O", 0.2007, 0.5454, 0.6143], ["O", 0.8549, 0.3574, 0.3021], ["O", 0.3528, 0.0821, 0.5176], ["O", 0.6076, 0.5774, 0.5739], ["O", 0.4126, 0.3342, 0.504], ["O", 0.3654, 0.4748, 0.8258], ["O", 0.8942, 0.8778, 0.2498], ["La", 0.8823, 0.7824, 0.4522], ["O", 0.048, 0.6055, 0.3876], ["O", 0.0115, 0.296, 0.8515], ["O", 0.5417, 0.2143, 0.0413], ["O", 0.0372, 0.9464, 0.0273], ["O", 0.6822, 0.7392, 0.3441]]}, "structure_after_r2scan": {"lattice_angstrom": [[11.363, -0.146, 0.293], [-0.146, 11.809, 0.111], [0.293, 0.111, 11.583]], "sites_fractional": [["O", 0.5784, 0.3415, 0.3107], ["O", 0.5262, 0.9891, 0.8822], ["La", 0.0914, 0.1288, 0.8972], ["La", 0.2664, 0.5735, 0.0477], ["O", 0.735, 0.7878, 0.8391], ["La", 0.2135, 0.2341, 0.496], ["La", 0.5342, 0.1833, 0.4515], ["La", 0.3893, 0.0867, 0.7237], ["O", 0.0789, 0.5016, 0.1453], ["O", 0.3313, 0.6397, 0.2179], ["O", 0.7007, 0.0238, 0.1098], ["La", 0.0817, 0.9161, 0.6748], ["O", 0.59, 0.769, 0.0574], ["Dy", 0.8349, 0.3804, 0.8204], ["La", 0.8351, 0.2281, 0.5228], ["La", 0.2989, 0.6696, 0.7382], ["O", 0.5047, 0.7261, 0.718], ["O", 0.8672, 0.715, 0.0504], ["O", 0.9261, 0.9782, 0.8089], ["La", 0.532, 0.758, 0.5172], ["La", 0.0081, 0.698, 0.1988], ["O", 0.1932, 0.1977, 0.6967], ["O", 0.8423, 0.6019, 0.5001], ["O", 0.031, 0.7439, 0.5845], ["O", 0.1594, 0.5462, 0.8755], ["O", 0.6129, 0.5503, 0.1924], ["O", 0.9192, 0.977, 0.5489], ["O", 0.1241, 0.7201, 0.0467], ["O", 0.4935, 0.8894, 0.2865], ["Dy", 0.0434, 0.4157, 0.3187], ["O", 0.3542, 0.7451, 0.9294], ["O", 0.0725, 0.1883, 0.11], ["O", 0.4448, 0.6206, 0.4045], ["O", 0.2729, 0.9935, 0.1127], ["La", 0.5261, 0.4117, 0.6584], ["La", 0.0596, 0.0033, 0.2134], ["O", 0.1373, 0.7825, 0.8049], ["O", 0.5947, 0.0624, 0.6143], ["O", 0.796, 0.2189, 0.7228], ["La", 0.7036, 0.5108, 0.3872], ["La", 0.3134, 0.965, 0.371], ["O", 0.1342, 0.8341, 0.3201], ["O", 0.3194, 0.8081, 0.5369], ["La", 0.706, 0.9404, 0.2954], ["La", 0.9983, 0.649, 0.8866], ["La", 0.8368, 0.8978, 0.9942], ["O", 0.1748, 0.1063, 0.3427], ["O", 0.2222, 0.3489, 0.3188], ["La", 0.4811, 0.0085, 0.1024], ["Dy", 0.5362, 0.8071, 0.881], ["La", 0.7017, 0.5934, 0.0169], ["O", 0.3699, 0.4032, 0.1082], ["La", 0.2389, 0.6786, 0.4154], ["La", 0.4128, 0.4459, 0.3038], ["Dy", 0.2123, 0.8708, 0.9664], ["O", 0.7777, 0.2738, 0.9899], ["O", 0.9156, 0.5329, 0.7324], ["La", 0.6878, 0.2416, 0.1831], ["O", 0.6656, 0.4819, 0.8196], ["Dy", 0.5185, 0.7094, 0.2301], ["La", 0.1884, 0.386, 0.7649], ["O", 0.5073, 0.2429, 0.7866], ["La", 0.2703, 0.2172, 0.1636], ["Dy", 0.0114, 0.5469, 0.5672], ["La", 0.7597, 0.9677, 0.6808], ["La", 0.7362, 0.6398, 0.6911], ["O", 0.2282, 0.995, 0.8201], ["O", 0.266, 0.2492, 0.9368], ["O", 0.8698, 0.4979, 0.9684], ["La", 0.659, 0.1548, 0.8776], ["O", 0.6837, 0.3401, 0.524], ["La", 0.9657, 0.3572, 0.0636], ["O", 0.7292, 0.8139, 0.5749], ["O", 0.7249, 0.1291, 0.3599], ["O", 0.0071, 0.3561, 0.5043], ["O", 0.4351, 0.1233, 0.2708], ["Dy", 0.4303, 0.3353, 0.9392], ["O", 0.2022, 0.5442, 0.6066], ["O", 0.8626, 0.3684, 0.2598], ["O", 0.3467, 0.0808, 0.5253], ["O", 0.6063, 0.5692, 0.5622], ["O", 0.4011, 0.3279, 0.5154], ["O", 0.379, 0.4633, 0.8076], ["O", 0.8923, 0.8806, 0.2459], ["La", 0.8994, 0.7956, 0.4542], ["O", 0.0553, 0.5869, 0.3742], ["O", 0.0149, 0.3137, 0.8656], ["O", 0.5283, 0.201, 0.0372], ["O", 0.036, 0.9529, 0.0216], ["O", 0.6754, 0.74, 0.3465]]}, "run_times": ["r²SCAN and HSE06 on the channel's crystal in our DFT code (4 atoms): 11 s on 16 vCPUs (Intel Xeon).", "melt, quench and vibrations of the glass with PET-MAD, 6 runs (90 atoms): 1,246 to 1,771 s each on 4 vCPUs (AMD EPYC).", "r²SCAN relaxation of the glass in our DFT code, 6 runs (90 atoms): 284 to 1,079 s each on 16 vCPUs (Intel Xeon).", "levels of the glass in our DFT code, once with HSE06 and twice with dielectric-dependent PBE0, 6 runs (90 atoms): 351 to 621 s each on 16 vCPUs (Intel Xeon).", "melt and quench of the insulator on the channel with PET-MAD, 10 runs (277 atoms): 611 to 4,599 s each on 16 vCPUs (AMD EPYC, Intel Xeon).", "r²SCAN relaxation of the stack in our DFT code, 10 runs (367 atoms): 597 to 1,580 s each on 16 vCPUs (Intel Xeon)."]}